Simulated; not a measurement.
{"material": "amorphous Fe₅₉Co₁₈Nb₁₆P₇", "nominal_atomic_percent": {"Co": 18.0, "Fe": 59.0, "Nb": 16.0, "P": 7.0}, "how_its_cells_were_made": "The learned potential PET-OMat-S 1.0 cooled 4 melts of about 100 atoms (starting temperature 1800 to 2000 K) at 20 to 22 K/ps, with its pressure corrected to DFT's, to 45% of their starting temperature, and then to 300 K in a few ps. VASP, in r²SCAN at one k-point, with collinear spin from a ferromagnetic start, then relaxed each glass's atoms and volume at 0 K. So fast a quench leaves more disorder than a real glass has, and the composition may really crystallise or unmix.", "cell": "Number 3 of 4. One cell's values scatter about the glass's.", "atoms_in_the_cell": {"Co": 17, "Fe": 58, "Nb": 16, "P": 7}, "structure": {"method": "A learned potential's quench, relaxed in r²SCAN by VASP.", "cubic_cell_side_angstrom": 10.74, "positions_angstrom": {"Co": [[1.61, 4.0, 10.67], [5.66, 7.07, 8.9], [5.49, 2.78, 8.25], [3.14, 1.85, 7.63], [3.36, 5.96, 10.01], [2.44, 7.02, 4.75], [4.54, 0.39, 8.93], [3.86, 8.22, 3.14], [6.19, 5.02, 7.09], [4.82, 10.23, 5.01], [7.25, 9.99, 3.42], [4.79, 5.94, 4.69], [2.36, 9.56, 4.59], [2.61, 1.89, 1.62], [2.05, 7.89, 7.12], [2.81, 1.91, 10.11], [8.22, 9.07, 1.27]], "Fe": [[1.35, 7.98, 2.75], [0.34, 8.19, 5.13], [7.91, 7.35, 2.85], [4.49, 3.46, 5.96], [1.94, 3.89, 2.53], [9.48, 10.07, 6.74], [0.24, 2.09, 2.8], [8.17, 5.81, 9.08], [4.67, 7.28, 0.55], [4.1, 10.54, 0.44], [7.05, 7.27, 0.18], [0.91, 1.39, 6.83], [7.79, 3.51, 8.02], [5.98, 8.19, 4.24], [7.17, 6.1, 4.78], [3.47, 3.83, 8.9], [1.99, 3.74, 6.8], [8.28, 4.1, 5.59], [9.61, 3.56, 9.93], [0.46, 0.4, 4.69], [5.47, 9.5, 7.45], [9.83, 8.81, 3.17], [4.25, 10.54, 2.84], [8.85, 2.49, 1.38], [2.62, 8.47, 0.77], [8.59, 10.73, 10.45], [5.67, 1.58, 4.11], [3.23, 6.02, 2.6], [8.37, 8.28, 5.37], [3.89, 4.19, 0.88], [1.07, 2.79, 8.78], [4.07, 8.17, 5.87], [10.17, 9.88, 8.98], [1.61, 5.67, 8.55], [2.65, 4.69, 4.75], [9.29, 7.83, 10.23], [0.02, 9.32, 0.69], [9.97, 6.85, 1.58], [1.07, 7.84, 9.74], [6.16, 7.41, 6.59], [8.15, 1.93, 3.75], [10.59, 4.27, 1.45], [3.11, 10.34, 6.86], [6.11, 9.47, 10.11], [10.5, 5.73, 10.03], [9.45, 0.26, 2.22], [5.1, 2.2, 10.48], [6.7, 2.44, 6.06], [7.46, 2.61, 10.2], [7.07, 10.48, 5.86], [9.66, 1.52, 8.69], [4.3, 3.74, 3.33], [5.83, 8.86, 1.84], [6.47, 3.39, 1.84], [1.58, 6.14, 0.91], [0.63, 5.84, 3.43], [8.22, 5.07, 0.63], [9.66, 6.14, 5.11]], "Nb": [[0.23, 1.44, 0.25], [1.64, 10.48, 2.29], [8.65, 4.61, 3.09], [2.76, 1.76, 4.58], [5.86, 4.8, 9.96], [6.78, 0.7, 1.36], [0.2, 3.5, 4.81], [9.14, 1.79, 6.23], [10.13, 4.42, 7.45], [3.79, 5.88, 7.16], [5.9, 5.9, 2.32], [10.29, 7.39, 7.63], [7.79, 8.61, 8.25], [7.12, 0.79, 8.36], [1.84, 10.48, 9.41], [3.69, 8.46, 8.97]], "P": [[4.7, 1.89, 2.02], [9.03, 10.52, 4.57], [8.18, 6.22, 6.87], [5.0, 1.06, 6.64], [6.38, 3.95, 4.24], [0.89, 9.75, 6.96], [1.06, 5.87, 6.09]]}}, "density": {"method": "The volume that VASP's r²SCAN gave after the learned potential's quench.", "known_error": "Against 31 measured amorphous metals it was 3% high on average, and its root-mean-square error in a change was 9%.", "g_per_cm3": 7.97}}